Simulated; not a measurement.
{"formula": "C6H20N2O8P2", "space_group": "P2_1/c", "property": "effective masses", "method": {"name": "r²SCAN+rVV10 without spin–orbit coupling or phonons, as the bare bands' conductivity masses, averaged over each edge's carriers at 300 K", "program": "The DFT code and BoltzTraP2 26.3.1"}, "notes": ["A carrier's mass is the harmonic mean over directions.", "The distance to the next band is the least at one k-point, among the states within 0.1 eV of the edge.", "Coordinates of k are in the reciprocal axes of the conventional cell.", "The remaining notes are on the crystal's structure and ground state.", "In a crystal of molecules, the gap in r²SCAN+rVV10 was typically 35 to 45% narrower than by G₀W₀ in our tests."], "caution": "Some of these results are doubtful; see the notes after them.", "structure": {"cell": {"a": 6.224, "b": 8.496, "c": 11.682, "beta": 102.18}, "sites": [["C", "4e", 0.0029, 0.1069, 0.0967], ["C", "4e", 0.1738, 0.1206, 0.0216], ["C", "4e", 0.2128, 0.5402, 0.472], ["H", "4e", 0.0672, 0.0329, 0.1728], ["H", "4e", 0.1076, 0.1845, 0.6866], ["H", "4e", 0.108, 0.6615, 0.9257], ["H", "4e", 0.1152, 0.2043, 0.9503], ["H", "4e", 0.1454, 0.7461, 0.7999], ["H", "4e", 0.2802, 0.6206, 0.5439], ["H", "4e", 0.3277, 0.1677, 0.0732], ["H", "4e", 0.3305, 0.5302, 0.4152], ["H", "4e", 0.3204, 0.0397, 0.4265], ["H", "4e", 0.4945, 0.1585, 0.7542], ["P", "4e", 0.3977, 0.5687, 0.155], ["O", "4e", 0.2595, 0.5403, 0.0342], ["O", "4e", 0.3384, 0.7151, 0.2157], ["O", "4e", 0.3508, 0.078, 0.3492], ["O", "4e", 0.3715, 0.0757, 0.7364], ["N", "4e", 0.0377, 0.7349, 0.8565]], "relaxed_in": "r²SCAN+rVV10", "starting_structure": "a measured one from the Crystallography Open Database"}, "values": {"electron_mass_mₑ": 1.6, "electron_masses_by_direction_mₑ": {"along a": 0.85, "normal to the ab plane": 2.5, "along b": 3.1}, "electron_density_of_states_mass_mₑ": 1.9, "effective_density_of_conduction_states_at_300_K_per_cm3": 6.4e+19, "conduction_bottom_at": "Γ", "distance_to_the_next_conduction_band_eV": 0.07, "hole_mass_mₑ": 7.5, "hole_masses_by_direction_mₑ": {"along b": 3.1, "at 24° from [101]": 20, "at 11° from [10−1]": 32}, "hole_density_of_states_mass_mₑ": 12, "effective_density_of_valence_states_at_300_K_per_cm3": 9.9e+20, "valence_top_at": "near k = (0.17, 0, 0.29)", "distance_to_the_next_valence_band_eV": 0.0}, "ground_state": {"method": "r²SCAN+rVV10", "program": "dft", "energy_above_hull_meV_per_atom": 39, "magnetic_order": "none"}, "notes_on_the_results": {"notes": ["The valence band comes within 0.02 eV of its top at Γ too."], "on_the_method": {"known_error": "We have no test on crystals of molecules or on bands as narrow as its holes', whose masses depend strongly on the functional, and whose real carriers often hop as small polarons."}}, "run_times": {"this_property": ["r²SCAN+rVV10 single point with band energies, 7 runs (76 atoms, 16 k-points): from 10 s (bands at 32 k-points) to 99 s (bands at 320 k-points) on 16 vCPUs, summing to 5.0 min.", "BoltzTraP2, band interpolation and Boltzmann transport (76 atoms, 9 bands, 519 irreducible k-points): 11 s on 4 vCPUs (AMD EPYC).", "Together these used 80 vCPU-minutes."]}}